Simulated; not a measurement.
{"formula": "CsBeMnS3", "space_group": "Cmcm", "property": "magnetic ground state among collinear orders", "method": {"name": "r²SCAN", "program": "dft", "known_error": "On insulators without a U in our tests, it told rightly whether a magnet has a net moment or is an antiferromagnet in 124 of 135, missed measured ordered moments by 0.4 μB on average, and gave an order to 9 of 22 that really have none. Its competing phases and elements may have used any of our builds. Put on one zero, their energies agreed within 0.13 meV per atom in nine of ten, but about one magnetic run in fifty ended in another state."}, "notes": ["The moments are spins alone, and a site's is that within a sphere whose radius is about 0.4 of its atom's shortest bond."], "caution": "Some of these results are doubtful; see the notes after them.", "values": {"magnetic_order": "antiferromagnetic", "kind_of_order_is_decided_in_this_method": true, "net_moment_μB_per_formula_unit": 0.0, "site_moments_μB": {"Mn": [3.65, -3.65]}, "list_of_orders": [{"order": "the ground state's order (spins opposed in all of the Mn–Mn pairs at 3.56 Å, all at 5.03 Å and half at 7.80 Å)", "energy_meV_per_magnetic_atom": -65}, {"order": "spins opposed in none of the Mn–Mn pairs at 3.56 Å, all at 5.03 Å and all at 7.80 Å", "energy_meV_per_magnetic_atom": -41}, {"order": "spins opposed in none of the Mn–Mn pairs at 3.56 Å, all at 5.03 Å and none at 7.80 Å", "energy_meV_per_magnetic_atom": -41}, {"order": "spins opposed in all of the Mn–Mn pairs at 3.56 Å, none at 5.03 Å and half at 7.80 Å", "energy_meV_per_magnetic_atom": -27}, {"order": "parallel spins", "energy_meV_per_magnetic_atom": 0}]}, "structure": {"cell": {"a": 3.558, "b": 15.195, "c": 10.058}, "sites": [["Cs", "4c", 0, 0.2581, 0.25], ["Be", "4c", 0, 0.5242, 0.25], ["Mn", "4a", 0, 0, 0], ["S", "4c", 0, 0.948, 0.25], ["S", "8f", 0, 0.4034, 0.5672]], "relaxed_in": "r²SCAN", "starting_structure": "a calculated one from the Open Quantum Materials Database"}, "ground_state": {"method": "r²SCAN", "program": "dft", "energy_above_hull_meV_per_atom": 40}, "notes_on_the_results": {"notes": ["By their coarse meshes of k-points, the list's energies can be several meV off.", "Spins are opposed in all of the Mn–Mn pairs at 3.56 Å and in all at 5.03 Å. The spins form alternating (112) layers, 2.9 Å apart. The pairs that S bridges at over 140° are Mn–S–Mn at 5.03 Å (145°), all opposed.", "This is the lowest state found from 19 collinear starts. The list's distances and energies, per Mn, are from rougher runs with fewer k-points, on one structure close to the final one. With the two compared states relaxed and with the full k-points, this state lies 11.2 meV per Mn below parallel spins. The list leaves out further states, from +0.7 up. In the list, the states at −27 and 0 are metals.", "Without a U, the gap in r²SCAN of a compound with moments on an open d shell can be several times too narrow."]}}